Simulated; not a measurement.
{"formula": "CuInTe2", "space_group": "I-42d", "property": "the elastic constants, and the bulk, shear and Young's moduli", "method": {"name": "small strains, starting from the crystal as relaxed in BLYP", "program": "our DFT code", "run_in": "BLYP", "as_run": ["Our DFT code strained the relaxed crystal, in BLYP."], "in_general": "The cell is strained slightly along each independent direction, its atoms are relaxed, and the elastic constants are read from the stresses, in the ground state's own method and magnetic order. The moduli are Hill's means for a dense polycrystal at 0 K. They say how a perfect crystal gives at first, and nothing of when it yields or breaks. Our DFT code, VASP or ABINIT gives the forces and stresses, and our own scripts fit the constants to them. Outside our DFT code they also relax the atoms, and they correct VASP's stress for its cutoff."}, "notes": ["Our DFT code strained the relaxed crystal, in BLYP."], "structure": {"cell": {"a": 6.444, "c": 12.945}, "sites": [["Cu", "4a", 0, 0, 0], ["In", "4b", 0, 0, 0.5], ["Te", "8d", 0.2169, 0.25, 0.125]], "relaxed_in": "BLYP", "starting_structure": "a measured one from the Crystallography Open Database"}, "values": {"bulk_modulus_in_GPa": 34, "shear_modulus_in_GPa": 18, "Young's_modulus_in_GPa": 46}, "notes_on_the_results": {"notes": ["Elastic constants in GPa (atoms relaxed under strains of about 2%, x along a and y in the plane of a and b): C₁₁ = 49.6, C₁₂ = 26.7, C₁₃ = 26.1, C₃₃ = 49.5, C₄₄ = 24.2, C₆₆ = 24.7.", "A polycrystal, by Hill's mean: bulk modulus 34.1 GPa, shear modulus 18.1 GPa, Young's modulus 46.1 GPa, Poisson's ratio 0.27."]}, "run_times": {"this_calculation": ["Our DFT code, BLYP relaxation in a fixed cell for the elastic constants, 4 runs (8 atoms, 11×11×11 k-mesh): from 2.7 min (5 steps) to 5.0 min (6 steps) on 16 vCPUs, summing to 16 min."]}}